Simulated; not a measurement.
{"formula": "ZrSeS", "space_group": "P3m1", "property": "relaxed structure and ground state", "method": {"name": "r²SCAN+D3", "program": "dft", "in_general": "The crystal is relaxed with density functional theory in a plane-wave PAW code, using r²SCAN+D3, with spin. That is r²SCAN, a meta-GGA functional, with the D3(BJ) correction for dispersion forces. DFT starts from a learned potential's guess (PET-MAD or PET-OMat) where that lies near the starting structure, and from the starting structure too where the guess goes far. A few collinear magnetic orders are tried wherever a moment survives, and the relaxation keeps the starting symmetry unless such an order lowers it. All this is at 0 K, for perfectly ordered crystals, without zero-point energy, spin–orbit coupling or a Hubbard U. D3 adds an attraction between pairs of atoms, whose strength goes by their elements and their numbers of neighbours. It is used with Becke–Johnson damping and without its three-body term. D4 has one, but its pair terms differ too, since they depend on charges and have other fitted numbers. In the binding between layers, chains or molecules, that difference outweighed the triples in about half of 38 crystals that we compared. For some elements the pairs' strength can change abruptly with the number of neighbours, which put steps of up to 75 meV per atom in the energies of their measured crystals as we scaled the cells. Such steps turned up with Cr, Mn, Fe, Co, Ni, Ge, Mo, Tc, Ru, Pd, In, Sn, W, Re, Tl and Pb, though seldom with some of them.", "caveats": ["Real crystals have S and Se mixed at random. This is an ordered model, with S on one side of each layer and Se on the other."]}, "values": {"volume_Å3_per_atom": 24.12, "density_g_per_cm3": 4.64, "formation_energy_eV_per_atom": -1.684, "band_gap_eV": 0.92, "least_direct_gap_eV": 1.57, "magnetic_order": "none"}, "structure": {"cell": {"a": 3.728, "c": 6.014}, "sites": [["Zr", "1a", 0, 0, 0], ["Se", "1b", "1/3", "2/3", 0.269], ["S", "1c", "2/3", "1/3", 0.7694]], "relaxed_in": "r²SCAN+D3", "starting_structure": "a calculated one from the Materials Project", "before_relaxation": {"space_group": "P3m1", "cell": {"a": 3.75, "c": 6.235}, "sites": [["Zr", "1a", 0, 0, 0], ["Se", "1b", "1/3", "2/3", 0.2591], ["S", "1c", "2/3", "1/3", 0.7784]]}}, "notes_on_the_results": {"notes": ["Relaxed ZrSeS: space group P3m1, 3 atoms in the primitive cell, 24.12 Å³ per atom, 4.64 g/cm³", "Neighbours: Zr has 3 S at 2.56 Å and 3 Se at 2.69 Å [ZrS₃Se₃ octahedron]. Se has 3 Zr at 2.69 Å. S has 3 Zr at 2.56 Å. The shortest Zr–Zr distance is 3.73 Å.", "The strongest bonds, judged by their lengths, form layers, and the shortest contact between those is Se–S at 3.70 Å.", "Formation energy: −1.684 eV per atom, from ω-Zr (space group P6/mmm; r²SCAN+D3 puts this form 16 meV per atom lower than hcp Zr), trigonal Se (space group P3_121) and orthorhombic S₈ (space group Fddd).", "Magnetism: no moments survive from a start with parallel spins.", "Band gap (r²SCAN+D3): 0.92 eV, indirect, from Γ to L. The least direct gap is 1.57 eV, at Γ."]}, "run_times": {"this_calculation": ["r²SCAN+D3 single point, 2 runs (3 atoms): 5 s (144 k-points, spin-polarised) and 5 s (600 k-points) on 4 vCPUs (AMD EPYC).", "r²SCAN+D3 relaxation, 3 runs (3 atoms): from 9 s (144 k-points, 8 steps) to 10 s (288 k-points, 7 steps) on 4 vCPUs (AMD EPYC), summing to 28 s.", "r²SCAN+D3 single point with band energies, 3 runs (3 atoms, 375 k-points): from 4 s (bands at 15 k-points) to 9 s (bands at 207 k-points) on 4 vCPUs (AMD EPYC), summing to 18 s.", "s-dftd3, D3 dispersion energies at several volumes (3 atoms): 1 s on 4 vCPUs (Intel Xeon).", "Together these used 3.8 vCPU-minutes."]}}